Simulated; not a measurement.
{"formula": "Ti2MoS4", "space_group": "C2/m", "property": "altermagnetism and spin splitting", "method": {"name": "r²SCAN", "program": "dft", "known_error": "Its classing of a given order agreed with a second analysis for all 137 antiferromagnets in our tests, so it is as sure as the calculated order and structure."}, "notes": ["In the calculated order, spins are opposed in all of the Mo–Ti pairs at 3.00 Å and in all of the Mo–Mo pairs at 3.35 Å. The real crystal's pattern can be another.", "The remaining notes are on the crystal's structure and ground state.", "Without a U, r²SCAN can turn an insulating sulfide or selenide with moments into a metal, as r²SCAN did GaV₄S₈ in our tests, though most such metals had no gap in HSE06 either.", "r²SCAN can give a metal moments that are too large, or that the real one lacks, and can choose the wrong order."], "caution": "The crystal's structure or ground state is in some doubt; see the notes after the results.", "structure": {"cell": {"a": 13.282, "b": 3.353, "c": 6.166, "beta": 119.02}, "sites": [["Ti", "4i", 0.2571, 0, 0.217], ["Mo", "2a", 0, 0, 0], ["S", "4i", 0.1142, 0, 0.7845], ["S", "4i", 0.365, 0, 0.6994]], "relaxed_in": "r²SCAN", "starting_structure": "a calculated one from the Open Quantum Materials Database"}, "values": {"is_altermagnet": false, "largest_spin_moment_within_a_sphere_μB": 1.31}, "ground_state": {"method": "r²SCAN", "program": "dft", "energy_above_hull_meV_per_atom": 81, "magnetic_order": "antiferromagnetic"}, "notes_on_the_results": {"notes": ["It isn't an altermagnet, since a translation takes one spin's atoms to the other's, which makes the two spins' bands the same at every k-point. None of the orders that were searched is one.", "The remaining notes are on the crystal's structure and ground state.", "In its magnetic order, a distortion strains the crystal by up to 0.2% and shifts atoms by up to 0.04 Å, which is averaged out in the structure that is given."]}}